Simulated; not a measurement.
{"formula": "TbCoSi2", "space_group": "Cmcm", "property": "plasma frequency and Fermi velocity", "method": {"name": "r²SCAN", "program": "Our DFT code and BoltzTraP2 26.3.1", "known_error": "In our tests on 28 metals, its plasma frequencies missed the measured ones by 13% in the median and were mostly too high, most of all in the magnets Fe and FeSn, at 1.7 and 2.6 times the measured."}, "notes": ["BoltzTraP2 interpolated the bands from 264 irreducible k-points. The sums over the Fermi surface are at 300 K, without spin–orbit coupling. The plasma frequency is Drude's, unscreened. All electrons are taken to have one mean free path λ, which isn't calculated. Correlations that make electrons heavier are left out.", "The remaining notes are on the crystal's structure and ground state.", "Tb is calculated as trivalent, with its 4f electrons held in the core, so their moment and levels are left out. Its PAW file is pslibrary's, regenerated with an added f projector that was set by agreement with VASP."], "values": {"plasma_frequency_eV": 4.63, "rms_fermi_velocity_1e5_m_per_s": 5.52, "resistivity_times_mean_free_path_1e-16_ohm_m2": 13.0, "lowest_plasma_frequency_eV": 2.69, "highest_plasma_frequency_eV": 5.72, "resistivity_times_mean_free_path_along_best_axis_1e-16_ohm_m2": 8.75, "resistivity_times_mean_free_path_along_worst_axis_1e-16_ohm_m2": 34.8}, "structure": {"cell": {"a": 4.027, "b": 16.182, "c": 3.963}, "sites": [["Tb", "4c", 0, 0.1086, 0.25], ["Co", "4c", 0, 0.3204, 0.25], ["Si", "4c", 0, 0.4568, 0.25], ["Si", "4c", 0, 0.7501, 0.25]], "relaxed_in": "r²SCAN", "starting_structure": "a measured one from the Crystallography Open Database"}, "ground_state": {"method": "r²SCAN", "program": "our DFT code", "energy_above_hull_meV_per_atom": 0, "magnetic_order_without_4f_moments": "none"}, "notes_on_the_results": {"notes": ["The plasma frequency is 5.72 eV along c, 4.95 along a and 2.69 along b, with a root mean square of 4.63. On their own k-mesh, these sums have 0.43 states per eV and atom at the Fermi level.", "The resistivity times λ is 8.75 × 10⁻¹⁶ Ω m² along c, 11.4 along a and 34.8 along b, with a harmonic mean of 13.0."]}, "run_times": {"this_property": ["Our DFT code, r²SCAN single point with band energies (8 atoms, 360 k-points, bands at 102 k-points): 16 s on 4 vCPUs (AMD EPYC).", "Our DFT code, r²SCAN single point with band energies, 2 runs (8 atoms, 360 k-points): 10 s (bands at 264 k-points) and 10 s (bands at 320 k-points) on 16 vCPUs (AMD EPYC).", "BoltzTraP2, band interpolation and Boltzmann transport, 2 runs (8 atoms, 6 bands): 6 s (102 irreducible k-points) and 7 s (264 irreducible k-points) on 4 vCPUs (AMD EPYC).", "Together these used 7.3 vCPU-minutes."]}}